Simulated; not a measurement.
{"formula": "YPS4", "space_group": "I4_1/acd", "property": "point defect", "of": {"defect": "N on S's site", "site": ["S", "32g", 0.0661, 0.0043, 0.8391]}, "method": {"name": "r²SCAN supercell at one k-point, searched from several starting structures in PBEsol, corrected for its size, and set against HSE06's band edges", "program": "VASP 6.6.1, with our DFT code for the band edges and the permittivity, and pydefect 0.10.1 for the correction", "known_error": "Twenty-four acceptors' levels were 0.26 eV from measured ones on average, and mostly too deep; formation energies were 0.5 eV off for Schottky and Frenkel pairs, nearly all in halides, and a like calculation of neutral oxygen vacancies was 0.8 eV off."}, "notes": ["Only the nearest neighbours are listed, so longer bonds may be left out.", "The remaining notes are on the crystal's structure and ground state.", "The gap in r²SCAN is typically 20 to 30% too narrow, by our tests."], "caution": "Some of these results are doubtful; see the notes after them.", "structure": {"origin_choice": 2, "cell": {"a": 10.74, "c": 19.095}, "sites": [["Y", "8a", 0, 0.25, 0.375], ["Y", "8b", 0, 0.25, 0.125], ["P", "16e", 0.0377, 0, 0.25], ["S", "32g", 0.0661, 0.0043, 0.8391], ["S", "32g", 0.0882, 0.1133, 0.0034]], "relaxed_in": "r²SCAN", "starting_structure": "a measured one from the Crystallography Open Database"}, "values": {"stable_charges": null, "transition_levels": null, "formation_energy_with_fermi_level_at_valence_band_top_eV": null, "formation_energy_with_fermi_level_in_mid_gap_eV": null}, "ground_state": {"method": "r²SCAN", "program": "our DFT code", "energy_above_hull_meV_per_atom": 0, "magnetic_order": "none"}, "notes_on_the_results": {"notes": ["Charges from +3 to −1 were calculated, in a supercell of 48 atoms whose images lie 10.7 Å apart. There, at one mean-value k-point, away from Γ, VASP relaxed 17 defect structures with PBEsol, and then, with r²SCAN, the best at each charge that the defect held. A relaxation stops, often at its first step in the second functional, once it is predicted to gain under 4 meV more in the first or 8 meV in the second, and that gain is counted. One that runs out of steps may have up to 50 meV left. The size correction (after Kumagai and Oba) uses a static permittivity of 10.3 to 11.8 by axis. Of two sites it is on the one that is lowest at a charge of −1, by 0.16 eV in PBEsol. Its other charges were started only there, and on another site its levels may differ.", "The band edges are HSE06's, by our DFT code, 3.2 eV apart. Aligned by the mean electrostatic potential, HSE06's valence-band top lies 0.41 eV below r²SCAN's, and its conduction-band bottom 0.23 eV above r²SCAN's, whose gap is 2.57 eV with the supercell's settings. Unless it is said below, a deep level stays put while those edges move, so its depth changes by that edge's shift.", "The defect's levels aren't settled, since at a charge of +3 the whole cell rearranged. Started from the same rearrangement, the perfect supercell gains nothing that matters in PBEsol, so the rearrangement is the defect's own, and reaches too far for this cell.", "The study goes on without counting those runs of the defect, so none of the numbers below is settled. As the Fermi level rises through the gap, the defect's charge goes from +1 to 0, then −1. (+1/0) isn't settled: it comes out 0.56 eV above the valence-band top and 2.64 eV below the conduction-band bottom, but would move towards the trapped hole's level by as much as that one is too deep. The crossing (+1/−1) doesn't depend on that, and lies 0.68 eV above the valence-band top. (0/−1) lies 0.79 eV above the valence-band top and 2.42 eV below the conduction-band bottom: its hole traps itself on a single S (one with 1 P and 1 Y neighbours). That comes from the closed shell's own orbital, counted from the band edge, which avoids the self-interaction that spreads such a carrier. This level moves with that edge, so HSE06's shift is no part of its depth. A missing state could only deepen the acceptor level.", "At a charge of −1, it has 1 P at 1.60 Å and 2 Y at 2.30 Å, where S had 1 P at 2.03 Å and 2 Y at 2.82 to 2.90 Å, and lies 0.4 Å off the site. At a charge of +1, it has 1 P at 1.61 Å, 1 S at 1.87 Å and 1 Y at 2.27 Å, where S had 1 P at 2.03 Å and 2 Y at 2.82 to 2.90 Å (of which 1 Y is now 4.46 Å away), and lies 1.7 Å off the site. At a charge of 0 the defect has the trapped hole. 56% of its orbital is on one S, with 19% in all on two more S nearby. The first S's bond to P, of 1.99 Å, lengthens by 0.07 Å, and its bond to Y, of 2.86 Å, lengthens by 0.09 Å. The S moves 0.42 Å relative to those neighbours.", "Formation energy, not settled: 1.54 eV with the Fermi level in mid-gap (1.80 eV at the valence-band top and −0.06 eV at the conduction-band bottom), under the conditions of growth that favour the defect most, with chemical potentials, counted from the elements at 0 K, of −1.03 eV for N and −0.53 eV for S, in equilibrium with N₂ gas at 1000 K and 1 bar, elemental P and solid Y₂S₃ (structure by analogy). Where the energy is below zero, the defect would form until it had moved the Fermi level.", "At a charge of 0 the defect can capture an electron from the conduction-band bottom, which frees 2.42 eV. Its luminescence isn't settled, since its levels aren't, so these numbers are only for information. The atoms then move, by 4.5 amu^½ Å in mass-weighted distance, and give 0.58 eV to phonons, so the emission peaks at 1.84 eV. Of that relaxation, 0.20 eV is the correction for the cell's size, mostly for the ions' polarisation beyond it. The motion and its forces are only those within the cell. By the forces that set off that motion, the phonons' mean energy is 38 meV, and so the Huang–Rhys factor is 15. That makes the band 0.35 eV wide at half its height in the cold, and 0.44 eV at 300 K. The two states' parabolas cross 1.4 eV up, which is the classical barrier to capture without light. Any error in HSE06's gap passes into these energies.", "At a charge of +3 at least one starting structure didn't settle, or rearranged the whole cell, and is left out.", "These further numbers aren't settled. A state at a charge of +3 isn't counted, since the whole cell rearranged. If it is counted, then by r²SCAN's own states, at +3, +2, +1, 0 and −1, without the trapped one, (+3/+1) lies 0.42 eV above the valence-band top.", "The remaining notes are on the crystal's structure and ground state.", "Only estimates put some other structures of this formula higher, so one may still be lower. They rest on stored DFT results in our DFT code's r²SCAN+rVV10, shifted by a fit to the scale of our DFT code's r²SCAN. Only the shift depends on structures that a learned potential relaxed."]}, "run_times": {"this_property": ["Our DFT code, r²SCAN single point (48 atoms, 16 k-points): 24 s on 4 vCPUs (Intel Xeon).", "Our DFT code, HSE06 single point with band energies (48 atoms, 2×2×2 k-mesh, bands at 2 k-points): 3.5 min on 32 vCPUs (Intel Xeon).", "Our DFT code, r²SCAN single point with band energies (48 atoms, 16 k-points, bands at 4 k-points): 15 s on 16 vCPUs (Intel Xeon).", "Our DFT code, r²SCAN DFPT Γ-point phonons, permittivity and Born charges with their ground state (48 atoms, 16 k-points, further k-points of its own for the field's response): 2.5 min on 16 vCPUs (AMD EPYC).", "pydefect, finite-size charge corrections, 28 runs: 2 to 4 s each on 4 vCPUs (AMD EPYC), summing to 80 s.", "Its runs, timed or not, include those on the perfect crystal, and any on an element, but not those behind its hull of competing phases."]}}